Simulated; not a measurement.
{"material": "amorphous B₂O₃ on monolayer WS₂", "family": "amorphous insulators on monolayer channels", "design": {"channel": "WS2", "host": "B", "guest": null, "share": 0.4, "nitrogen": 0}, "what": "one periodic stack of amorphous B₂O₃ and monolayer WS₂, with two interfaces", "formula": "W12B58H8O91S24", "method": "A stack is periodic, with one perfect trigonal prismatic sheet of 12 formula units between the two faces of a film of the insulator. The film was melted and quenched alone by the learned potential PET-MAD, with every mass set to 25 u, and four hydrogens on each face, which extra anions balance (two H₂O in an oxide). Restraints kept it within 21 Å, the anions apart, and each hydrogen on an anion near its face. That potential, with D3's dispersion, laid the sheet on the film and set the stack's height. Then r²SCAN+rVV10 relaxed its atoms for up to about eight steps at Γ, and r²SCAN at one other k-point lined up the sheet and the film's middle by the potentials at their atoms. The insulator's edges are medians over 6 cells of the glass alone, which PET-MAD quenched and r²SCAN relaxed. They are from PBE0 with 1/ε∞ of exact exchange, in one snapshot of PET-MAD's zero-point and 300 K vibrations. The sheet is cut from the 2H crystal, as r²SCAN+rVV10 relaxes that. Its edges are the free sheet's in HSE06, each moved as spin–orbit coupling moves r²SCAN's. The code is our DFT code, but for the crystal, the spin–orbit shifts and the glass's ε∞, which are VASP's.", "check_against_measurements": {"summary": "This method failed its check, against 20 barriers for holes by photoemission on MoS₂ and WS₂ of one or more layers. A change of insulator was 1.31 eV off (root mean square), where 0.5 was allowed and predicting no change gives 1.28. The values were 1.0 eV off, and the worst, one each of TiO₂ and ZnO, 2.5 eV. Three changes of channel on silica were 0.95 eV off, against 0.57. Six conduction edges by internal photoemission were from 0.4 eV too low to 1.4 eV too high. These figures are from before hydrogen was tethered to the anions in the melt. The channel's gap, which the barrier for electrons subtracts, is unchecked, as are the density, the permittivity and the bonds.", "properties": {}}, "caveats": ["The barriers rest on the dipoles of the film's faces, which the potential and the assumed amount of hydrogen set, and the standard errors leave that out. The potential feels no long-range field, and nothing keeps a film unpolarised. So a stack's barriers are for the film's middle, between faces whose own can differ by 2 eV. An insulator that is grown on a sheet may meet it quite differently, and its screening of the sheet's gap isn't included.", "A stack has a gap if r²SCAN gives it over 0.3 eV at its one k-point. The others are averaged in, and the mean is unsound if they are the majority.", "By our own rule, a cell is partly crystallised if its cations' strongest Bragg peak is over half a perfect crystal's. Glassy ones have 0.15 to 0.4 of it, and some lie between.", "The hybrid's gaps of these glasses can miss those of real films by about 2 eV either way. Silica's is 9.9 eV against a measured 8.9 (Afanas'ev and Stesmans, 2000).", "The quick quench leaves defects in some films, such as molecules of water, or silicon with under four anions."], "this_stack": {"electron_barrier_ev": 4.434, "hole_barrier_ev": 3.86, "r2scan_gap_at_one_k_point_ev": 2.233}, "mean_of_all_stacks": {"electron_barrier_ev": 3.648, "hole_barrier_ev": 4.646, "percent_with_a_gap": 93.75}, "partly_crystallised": false, "strongest_bragg_peak_of_the_cations": 0.16, "closest_pair_across_without_hydrogen": {"atoms": "S–B", "angstrom": 3.09}, "hydrogens_on_no_anion": 0, "oxygens_with_two_or_more_hydrogens": 1, "quench_ps": 14.7, "structure_from_learned_potential": {"lattice_angstrom": [[10.97, 0.0, 0.0], [-5.485, 9.5, 0.0], [0.0, 0.0, 27.394]], "sites_fractional": [["W", 0.1562, 0.6544, 0.055], ["S", 0.8223, 0.321, 0.9984], ["S", 0.8227, 0.322, 0.1123], ["W", 0.3229, 0.9879, 0.0543], ["S", 0.9895, 0.6538, 0.9981], ["S", 0.9896, 0.6553, 0.112], ["W", 0.156, 0.1548, 0.0543], ["S", 0.8229, 0.8217, 0.9976], ["S", 0.8224, 0.8208, 0.1116], ["W", 0.3221, 0.4882, 0.0545], ["S", 0.9889, 0.1551, 0.9979], ["S", 0.9902, 0.1552, 0.1117], ["W", 0.4898, 0.8216, 0.0546], ["S", 0.1552, 0.488, 0.9978], ["S", 0.1565, 0.4881, 0.112], ["W", 0.4888, 0.3212, 0.0542], ["S", 0.1558, 0.9874, 0.9973], ["S", 0.1562, 0.9881, 0.1108], ["W", 0.6561, 0.6546, 0.0543], ["S", 0.3222, 0.3217, 0.9972], ["S", 0.3221, 0.3215, 0.111], ["W", 0.8226, 0.988, 0.0548], ["S", 0.4894, 0.6549, 0.9974], ["S", 0.4896, 0.6547, 0.1112], ["W", 0.6564, 0.1546, 0.0552], ["S", 0.3229, 0.8209, 0.9974], ["S", 0.3236, 0.8222, 0.1115], ["W", 0.8227, 0.488, 0.0551], ["S", 0.4904, 0.1547, 0.9976], ["S", 0.4886, 0.1549, 0.1114], ["W", 0.9891, 0.8207, 0.0546], ["S", 0.6569, 0.4881, 0.9974], ["S", 0.6542, 0.4873, 0.1112], ["W", 0.9894, 0.322, 0.0551], ["S", 0.6565, 0.9889, 0.9977], ["S", 0.6558, 0.9877, 0.112], ["B", 0.676, 0.6216, 0.7868], ["O", 0.2588, 0.572, 0.5027], ["B", 0.0382, 0.3161, 0.859], ["B", 0.2399, 0.4749, 0.8131], ["O", 0.0384, 0.8328, 0.5221], ["O", 0.4702, 0.8403, 0.6854], ["O", 0.8776, 0.3379, 0.7178], ["B", 0.4719, 0.2369, 0.7734], ["O", 0.3387, 0.814, 0.5165], ["O", 0.5267, 0.5808, 0.805], ["O", 0.9545, 0.928, 0.3782], ["B", 0.8138, 0.2706, 0.2495], ["O", 0.4944, 0.3543, 0.8], ["B", 0.7966, 0.0307, 0.7372], ["O", 0.6736, 0.9879, 0.2796], ["O", 0.0956, 0.761, 0.8092], ["O", 0.906, 0.1484, 0.5789], ["B", 0.0192, 0.3135, 0.3732], ["O", 0.2857, 0.2162, 0.6666], ["B", 0.2419, 0.7525, 0.4082], ["O", 0.9054, 0.2046, 0.8521], ["O", 0.2026, 0.113, 0.2226], ["O", 0.3729, 0.4381, 0.5122], ["B", 0.8155, 0.6301, 0.8588], ["O", 0.7746, 0.5146, 0.3328], ["O", 0.9483, 0.2982, 0.2443], ["B", 0.9398, 0.1027, 0.5363], ["B", 0.8887, 0.9342, 0.338], ["O", 0.9459, 0.4524, 0.8952], ["B", 0.6849, 0.586, 0.5047], ["O", 0.8053, 0.4778, 0.5919], ["O", 0.8538, 0.9482, 0.7502], ["O", 0.4341, 0.1525, 0.2334], ["O", 0.9362, 0.1625, 0.4926], ["O", 0.1486, 0.6943, 0.3697], ["O", 0.6973, 0.0287, 0.768], ["O", 0.4725, 0.1305, 0.7991], ["B", 0.0027, 0.855, 0.6387], ["B", 0.9797, 0.9623, 0.7369], ["O", 0.6671, 0.0289, 0.8533], ["O", 0.3933, 0.3444, 0.2238], ["O", 0.8363, 0.108, 0.6961], ["O", 0.1265, 0.979, 0.6443], ["B", 0.3862, 0.0111, 0.2299], ["B", 0.4697, 0.7127, 0.6819], ["B", 0.9157, 0.8863, 0.2534], ["O", 0.5105, 0.8316, 0.3388], ["B", 0.5821, 0.7144, 0.5585], ["O", 0.8652, 0.2806, 0.6369], ["O", 0.7754, 0.3478, 0.2781], ["B", 0.3543, 0.6996, 0.5218], ["O", 0.2419, 0.9809, 0.7708], ["O", 0.2444, 0.9187, 0.2231], ["B", 0.8162, 0.4054, 0.8761], ["O", 0.0796, 0.456, 0.3825], ["O", 0.3365, 0.6375, 0.215], ["B", 0.8997, 0.264, 0.5899], ["B", 0.857, 0.2369, 0.6838], ["O", 0.039, 0.5633, 0.6857], ["O", 0.5641, 0.4152, 0.2859], ["B", 0.9533, 0.6937, 0.5215], ["O", 0.3646, 0.7496, 0.4089], ["B", 0.2045, 0.79, 0.8409], ["B", 0.781, 0.5266, 0.6339], ["B", 0.1644, 0.0895, 0.6746], ["B", 0.4741, 0.6803, 0.8087], ["O", 0.1614, 0.3485, 0.4672], ["B", 0.0733, 0.5583, 0.3562], ["O", 0.5668, 0.6863, 0.7017], ["O", 0.0119, 0.8797, 0.2224], ["O", 0.7276, 0.2629, 0.8715], ["O", 0.7039, 0.1612, 0.2241], ["B", 0.0154, 0.9439, 0.5011], ["O", 0.7662, 0.4896, 0.8592], ["O", 0.2126, 0.8165, 0.4444], ["B", 0.2894, 0.8789, 0.4868], ["B", 0.6427, 0.9025, 0.3194], ["B", 0.5116, 0.446, 0.2462], ["B", 0.0892, 0.6898, 0.6626], ["O", 0.1805, 0.418, 0.2792], ["O", 0.3314, 0.0144, 0.4969], ["O", 0.2935, 0.3849, 0.8061], ["O", 0.4749, 0.959, 0.2347], ["O", 0.7482, 0.8926, 0.3413], ["B", 0.4312, 0.43, 0.8035], ["O", 0.986, 0.2607, 0.3267], ["B", 0.0281, 0.2439, 0.4581], ["O", 0.8777, 0.8511, 0.6331], ["O", 0.5709, 0.8131, 0.8115], ["B", 0.4728, 0.7578, 0.3829], ["O", 0.6773, 0.584, 0.7412], ["B", 0.7188, 0.6642, 0.2259], ["O", 0.9811, 0.221, 0.4103], ["O", 0.7752, 0.7981, 0.2435], ["O", 0.5872, 0.4563, 0.4872], ["B", 0.646, 0.9593, 0.8107], ["B", 0.7688, 0.1691, 0.859], ["B", 0.3333, 0.7513, 0.6681], ["O", 0.123, 0.3176, 0.8954], ["O", 0.5896, 0.5623, 0.3507], ["O", 0.7669, 0.7122, 0.4069], ["O", 0.9088, 0.884, 0.4638], ["O", 0.6477, 0.6766, 0.5251], ["O", 0.2308, 0.7815, 0.6612], ["O", 0.4474, 0.2282, 0.7253], ["O", 0.9333, 0.3731, 0.5584], ["O", 0.9987, 0.7277, 0.6429], ["B", 0.4439, 0.3753, 0.4923], ["O", 0.545, 0.7012, 0.4037], ["O", 0.8208, 0.6181, 0.502], ["O", 0.9999, 0.8523, 0.7516], ["B", 0.9012, 0.4582, 0.6928], ["O", 0.1038, 0.4207, 0.8235], ["O", 0.0812, 0.0794, 0.7139], ["B", 0.3527, 0.0038, 0.8004], ["B", 0.1118, 0.8631, 0.7761], ["O", 0.7745, 0.6841, 0.8205], ["O", 0.0032, 0.6093, 0.5414], ["O", 0.3371, 0.9036, 0.8336], ["O", 0.9877, 0.5213, 0.3152], ["O", 0.7975, 0.6075, 0.2101], ["B", 0.3442, 0.2045, 0.2274], ["B", 0.4, 0.2955, 0.6944], ["B", 0.9139, 0.4862, 0.5636], ["O", 0.332, 0.6193, 0.8097], ["O", 0.3836, 0.2407, 0.4778], ["O", 0.8957, 0.7154, 0.8952], ["B", 0.2805, 0.1028, 0.4853], ["O", 0.3346, 0.6239, 0.664], ["O", 0.4658, 0.4394, 0.692], ["O", 0.5745, 0.5798, 0.2266], ["B", 0.8467, 0.461, 0.3083], ["O", 0.1755, 0.7087, 0.8815], ["O", 0.9668, 0.9979, 0.5409], ["O", 0.7104, 0.602, 0.6337], ["B", 0.154, 0.9711, 0.2227], ["O", 0.9595, 0.9674, 0.2936], ["B", 0.8787, 0.8452, 0.4184], ["B", 0.572, 0.565, 0.7071], ["O", 0.4641, 0.7207, 0.5512], ["O", 0.791, 0.4728, 0.6783], ["B", 0.7476, 0.7388, 0.622], ["B", 0.6399, 0.664, 0.3869], ["B", 0.6168, 0.0366, 0.2464], ["O", 0.6458, 0.762, 0.6038], ["B", 0.2627, 0.4505, 0.4951], ["B", 0.041, 0.3306, 0.2833], ["O", 0.1444, 0.0614, 0.4815], ["B", 0.6447, 0.4981, 0.3241], ["H", 0.4245, 0.6382, 0.2185], ["H", 0.2149, 0.4803, 0.251], ["H", 0.3534, 0.7254, 0.229], ["H", 0.8969, 0.6767, 0.2089], ["H", 0.0161, 0.5521, 0.8923], ["H", 0.9169, 0.8114, 0.8919], ["H", 0.2517, 0.7432, 0.9048], ["H", 0.0748, 0.2473, 0.9204]]}, "structure_after_r2scan": {"lattice_angstrom": [[10.97, 0.0, 0.0], [-5.485, 9.5, 0.0], [0.0, 0.0, 27.394]], "sites_fractional": [["W", 0.1558, 0.6298, 0.0532], ["S", 0.8216, 0.2957, 0.9959], ["S", 0.8227, 0.2968, 0.1104], ["W", 0.3225, 0.9633, 0.0521], ["S", 0.9894, 0.6294, 0.9959], ["S", 0.9889, 0.63, 0.1103], ["W", 0.1557, 0.1301, 0.0521], ["S", 0.8222, 0.7972, 0.9956], ["S", 0.8218, 0.7963, 0.1098], ["W", 0.3223, 0.4634, 0.0526], ["S", 0.9884, 0.1304, 0.9953], ["S", 0.9897, 0.1301, 0.11], ["W", 0.4895, 0.7965, 0.0528], ["S", 0.1556, 0.464, 0.9956], ["S", 0.156, 0.4631, 0.1104], ["W", 0.4888, 0.2963, 0.0522], ["S", 0.155, 0.9625, 0.9949], ["S", 0.156, 0.9637, 0.1091], ["W", 0.6553, 0.6293, 0.0524], ["S", 0.3225, 0.2972, 0.9949], ["S", 0.322, 0.296, 0.1094], ["W", 0.8221, 0.9635, 0.0528], ["S", 0.4888, 0.6299, 0.9952], ["S", 0.4894, 0.6296, 0.1098], ["W", 0.6556, 0.1297, 0.0531], ["S", 0.3225, 0.7957, 0.9955], ["S", 0.323, 0.7977, 0.1099], ["W", 0.8222, 0.463, 0.0529], ["S", 0.4899, 0.1299, 0.9951], ["S", 0.488, 0.1297, 0.1099], ["W", 0.9888, 0.7962, 0.0526], ["S", 0.6563, 0.4631, 0.9951], ["S", 0.6542, 0.4621, 0.1097], ["W", 0.9892, 0.2972, 0.0529], ["S", 0.6557, 0.9637, 0.9956], ["S", 0.6556, 0.9629, 0.1105], ["B", 0.6661, 0.6193, 0.7859], ["O", 0.2749, 0.5895, 0.4997], ["B", 0.0343, 0.3059, 0.8509], ["B", 0.2257, 0.4665, 0.8017], ["O", 0.0457, 0.8543, 0.526], ["O", 0.4629, 0.8352, 0.6903], ["O", 0.8727, 0.3279, 0.7227], ["B", 0.4687, 0.2347, 0.7737], ["O", 0.3571, 0.8323, 0.514], ["O", 0.5124, 0.5768, 0.7988], ["O", 0.9562, 0.941, 0.3792], ["B", 0.8092, 0.2886, 0.2515], ["O", 0.4841, 0.3515, 0.7988], ["B", 0.784, 0.0241, 0.7373], ["O", 0.6813, 0.9997, 0.2773], ["O", 0.0992, 0.7616, 0.8126], ["O", 0.9066, 0.1683, 0.5791], ["B", 0.0217, 0.332, 0.3734], ["O", 0.2772, 0.2142, 0.6707], ["B", 0.2402, 0.771, 0.4082], ["O", 0.9011, 0.1931, 0.8467], ["O", 0.1988, 0.1115, 0.2214], ["O", 0.4059, 0.4717, 0.5012], ["B", 0.8103, 0.6209, 0.8561], ["O", 0.7661, 0.5283, 0.336], ["O", 0.9455, 0.3222, 0.2455], ["B", 0.9504, 0.1289, 0.5369], ["B", 0.8912, 0.9406, 0.3376], ["O", 0.9465, 0.4435, 0.8931], ["B", 0.7126, 0.5971, 0.4986], ["O", 0.7981, 0.5068, 0.599], ["O", 0.8441, 0.9462, 0.7526], ["O", 0.432, 0.1564, 0.234], ["O", 0.9567, 0.1971, 0.4944], ["O", 0.139, 0.7101, 0.3723], ["O", 0.6798, 0.0186, 0.7658], ["O", 0.4741, 0.1323, 0.8011], ["B", 0.9926, 0.8509, 0.6429], ["B", 0.9735, 0.9636, 0.7432], ["O", 0.6622, 0.0207, 0.8517], ["O", 0.3857, 0.3449, 0.2276], ["O", 0.8258, 0.1007, 0.6958], ["O", 0.1113, 0.9781, 0.648], ["B", 0.3878, 0.0161, 0.2291], ["B", 0.466, 0.7095, 0.6824], ["B", 0.9169, 0.8829, 0.2538], ["O", 0.5167, 0.8513, 0.3375], ["B", 0.5985, 0.7161, 0.5522], ["O", 0.8573, 0.2851, 0.6407], ["O", 0.7667, 0.3605, 0.2813], ["B", 0.377, 0.7198, 0.5153], ["O", 0.2322, 0.9985, 0.7858], ["O", 0.247, 0.9211, 0.2216], ["B", 0.8212, 0.4002, 0.871], ["O", 0.0754, 0.4727, 0.3842], ["O", 0.3463, 0.6468, 0.2116], ["B", 0.8925, 0.2776, 0.5927], ["B", 0.8492, 0.232, 0.6861], ["O", 0.0317, 0.561, 0.6959], ["O", 0.5477, 0.4217, 0.2929], ["B", 0.9671, 0.7148, 0.5239], ["O", 0.3634, 0.7704, 0.4054], ["B", 0.209, 0.7876, 0.8435], ["B", 0.7703, 0.5255, 0.645], ["B", 0.1562, 0.0894, 0.679], ["B", 0.4576, 0.6731, 0.8016], ["O", 0.1822, 0.3653, 0.4639], ["B", 0.0656, 0.5741, 0.3584], ["O", 0.5655, 0.6848, 0.6992], ["O", 0.0123, 0.8763, 0.2225], ["O", 0.729, 0.2577, 0.8675], ["O", 0.7017, 0.1783, 0.2259], ["B", 0.0265, 0.9667, 0.5031], ["O", 0.7778, 0.4853, 0.85], ["O", 0.2181, 0.8365, 0.4461], ["B", 0.3025, 0.8978, 0.4868], ["B", 0.6484, 0.9156, 0.3175], ["B", 0.504, 0.4469, 0.2501], ["B", 0.0811, 0.689, 0.6737], ["O", 0.1796, 0.4424, 0.2794], ["O", 0.3425, 0.0317, 0.499], ["O", 0.2815, 0.3794, 0.7932], ["O", 0.4793, 0.9667, 0.2331], ["O", 0.7515, 0.9023, 0.34], ["B", 0.4199, 0.4265, 0.7957], ["O", 0.9879, 0.281, 0.3268], ["B", 0.0448, 0.2669, 0.4571], ["O", 0.867, 0.8375, 0.6283], ["O", 0.5494, 0.8052, 0.8101], ["B", 0.4763, 0.7811, 0.382], ["O", 0.6837, 0.5916, 0.7411], ["B", 0.7187, 0.659, 0.2276], ["O", 0.992, 0.2391, 0.4103], ["O", 0.7761, 0.7935, 0.2451], ["O", 0.6123, 0.4713, 0.4792], ["B", 0.6316, 0.9498, 0.8091], ["B", 0.7659, 0.1606, 0.8554], ["B", 0.327, 0.7486, 0.6727], ["O", 0.1258, 0.3107, 0.8855], ["O", 0.5849, 0.5796, 0.3555], ["O", 0.766, 0.7315, 0.4113], ["O", 0.9209, 0.9053, 0.4655], ["O", 0.6813, 0.6815, 0.5266], ["O", 0.2224, 0.7785, 0.6702], ["O", 0.4442, 0.221, 0.7256], ["O", 0.9181, 0.3908, 0.5642], ["O", 0.9881, 0.7275, 0.6567], ["B", 0.4679, 0.3961, 0.4852], ["O", 0.5498, 0.7302, 0.4056], ["O", 0.8496, 0.6311, 0.4956], ["O", 0.9947, 0.858, 0.7617], ["B", 0.8956, 0.451, 0.7007], ["O", 0.0907, 0.4091, 0.8149], ["O", 0.0753, 0.0777, 0.7192], ["B", 0.3512, 0.0119, 0.8081], ["B", 0.1085, 0.8723, 0.7857], ["O", 0.7514, 0.6742, 0.8243], ["O", 0.0055, 0.6341, 0.5533], ["O", 0.3397, 0.9058, 0.8378], ["O", 0.9789, 0.536, 0.3179], ["O", 0.7961, 0.6007, 0.212], ["B", 0.3393, 0.2055, 0.2284], ["B", 0.3994, 0.294, 0.6956], ["B", 0.9083, 0.5081, 0.5716], ["O", 0.3153, 0.6116, 0.799], ["O", 0.4007, 0.2574, 0.476], ["O", 0.8899, 0.6997, 0.8941], ["B", 0.2936, 0.1214, 0.4862], ["O", 0.3311, 0.6252, 0.6624], ["O", 0.4712, 0.4361, 0.6927], ["O", 0.5744, 0.577, 0.2278], ["B", 0.8375, 0.4741, 0.3115], ["O", 0.1826, 0.6976, 0.8813], ["O", 0.9765, 0.0235, 0.5418], ["O", 0.6941, 0.6003, 0.6529], ["B", 0.1537, 0.9704, 0.2218], ["O", 0.9629, 0.9655, 0.2938], ["B", 0.8836, 0.8633, 0.4205], ["B", 0.5932, 0.5698, 0.6984], ["O", 0.5007, 0.7447, 0.5359], ["O", 0.7834, 0.4622, 0.6855], ["B", 0.7329, 0.7303, 0.6255], ["B", 0.64, 0.6856, 0.3901], ["B", 0.6203, 0.0489, 0.2457], ["O", 0.6284, 0.736, 0.6025], ["B", 0.2857, 0.4728, 0.4888], ["B", 0.0401, 0.3538, 0.2836], ["O", 0.158, 0.0835, 0.484], ["B", 0.6347, 0.5099, 0.329], ["H", 0.4301, 0.6398, 0.2165], ["H", 0.215, 0.5004, 0.2501], ["H", 0.3709, 0.7392, 0.2238], ["H", 0.8957, 0.6691, 0.2111], ["H", 0.0182, 0.543, 0.8909], ["H", 0.893, 0.7886, 0.8974], ["H", 0.2583, 0.7283, 0.9047], ["H", 0.0813, 0.2404, 0.9106]]}, "definitions": "The barrier for holes is the channel's valence edge less the insulator's, and that for electrons is the insulator's conduction edge less the channel's. By our own rule, the glass's valence edge passes over one filled level for every 20 anions, which in oxides usually puts it 0.2 to 0.7 eV under the highest, and with nitrogen can put it further. Its conduction edge passes over up to as many empty levels that are spread over fewer than ten atoms.", "run_times": ["r²SCAN and HSE06 on the channel in our DFT code, 2 runs (3 to 12 atoms): 22 to 28 s each on 16 vCPUs (AMD EPYC, Intel Xeon).", "melt, quench and vibrations of the glass with PET-MAD, 6 runs (130 atoms): 1,594 to 1,760 s each on 4 vCPUs (Intel Xeon).", "r²SCAN relaxation of the glass in our DFT code, 6 runs (130 atoms): 505 to 1,236 s each on 16 vCPUs (AMD EPYC, Intel Xeon).", "levels of the glass in our DFT code, once with HSE06 and twice with dielectric-dependent PBE0, 6 runs (130 atoms): 222 to 370 s each on 16 vCPUs (AMD EPYC, Intel Xeon).", "melt and quench of the film with PET-MAD, 16 runs (157 atoms): 2,784 to 7,481 s each on 4 vCPUs (AMD EPYC).", "relaxation of the sheet on the film with PET-MAD and D3, 16 runs (193 atoms): 373 to 783 s each on 4 vCPUs (AMD EPYC, Intel Xeon).", "r²SCAN+rVV10 relaxation of the stack in our DFT code, 16 runs (193 atoms): 59 to 143 s each on 16 vCPUs (AMD EPYC, Intel Xeon)."]}